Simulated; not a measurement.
{"formula": "PdZn", "space_group": "P4/mmm", "property": "orbital make-up of the electronic states", "method": {"name": "r²SCAN, with Löwdin's projections of the states", "program": "our DFT code", "known_error": "In our tests on 61 crystals, our DFT code and VASP agreed within 0.05 eV on a centre and 1 point on a share nine times in ten, but another choice of orbitals often changes a share by 10 to 60% of itself, and typically moves a centre by 0.1 eV, or by 0.3 for an early metal's d and 0.7 for a metal's p."}, "notes": ["Our DFT code projects the states on free atoms' orbitals, made orthogonal by Löwdin's method, and our own script averages over energy, so counts and shares are approximate.", "A shell's centre is the mean energy of the middle 80% of its filled states, over all its element's atoms, and its marks are the means around their 10% and 90% points. Its count includes its share of the bonds, so a formally empty shell has one too.", "In our tests against measurement (in arXiv:1505.05245 and arXiv:2007.11150), r²SCAN put the d states of Zn and Cd 1.6 to 3.2 eV too high.", "Energies are from the Fermi level, and states are counted down to −12 eV, or −17 for Zn 3d. A shell may have gaps between its marks, so its centre is a mean and needn't be a level. Weight in a distant band can pull a mark far out, and the centre too.", "Densities of states are of both spins, and are converged to about 5%, except beside narrow peaks and in dips. Those at the Fermi level are averaged over about 0.1 eV, so beside a steep edge they take in its tail."], "caution": "Some of these results are doubtful; see the notes after them.", "values": {"filled_shells": {"Pd 4d": {"electrons_per_atom": 9.6, "centre_eV": -3.38, "lower_mark_eV": -5.6, "upper_mark_eV": -2.0}, "Zn 3d": {"electrons_per_atom": 10.0, "centre_eV": -7.53, "lower_mark_eV": -7.9, "upper_mark_eV": -6.7}}, "states_at_the_fermi_level_per_eV_per_atom": 0.2, "mean_states_per_eV_per_atom_in_ranges_from_the_fermi_level": {"−1.5 to 0 eV": 0.25, "−0.3 to 0 eV": 0.2, "0 to 0.3 eV": 0.22, "0 to 1.5 eV": 0.3}, "shares_at_the_fermi_level_percent": {"Pd 4d": 25, "Zn 3d": 2, "the rest": 74}, "states_at_the_fermi_level_per_eV_per_atom_of_its_element": {"Pd 4d": 0.1, "Zn 3d": 0.006}}, "structure": {"cell": {"a": 2.885, "c": 3.346}, "sites": [["Pd", "1a", 0, 0, 0], ["Zn", "1d", 0.5, 0.5, 0.5]], "relaxed_in": "r²SCAN", "starting_structure": "a measured one from the Crystallography Open Database"}, "ground_state": {"method": "r²SCAN", "program": "our DFT code", "energy_above_hull_meV_per_atom": 0, "magnetic_order": "none"}, "notes_on_the_results": {"notes": ["Within 1.5 eV of the Fermi level the density of states, per eV and atom and averaged over about 0.1 eV, is highest (0.41) at +0.50 eV. Within 1.5 eV of the Fermi level it is lowest (0.20) at −0.20 eV.", "The rest of the states lies in shells that aren't named, such as most elements' outer s, or in no orbital, as between the atoms. At the Fermi level it is so large that the named shells are a poor description. Most metals' empty p shells aren't projected on, so their neighbours' counts and shares take in part of that weight.", "The remaining notes are on the crystal's structure and ground state.", "Learned potentials relaxed some other structures of this formula and put them higher, and DFT didn't calculate them, so one may still be lower."]}, "run_times": {"this_property": ["Our DFT code, r²SCAN single point with density of states (2 atoms, 1,584 k-points, 10,580-point k-mesh for the density of states): 7 s on 4 vCPUs (AMD EPYC)."]}}